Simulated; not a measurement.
{"material": "amorphous Sc₀.₇Mg₀.₃O₀.₈₂N₀.₃₅ on monolayer WS₂", "family": "amorphous insulators on monolayer channels", "design": {"channel": "WS2", "host": "Sc", "guest": "Mg", "share": 0.3, "nitrogen": 0.3}, "what": "one periodic stack of amorphous Sc₀.₇Mg₀.₃O₀.₈₂N₀.₃₅ and monolayer WS₂, with two interfaces", "formula": "Mg18Sc42W12H8N22O52S24", "method": "A stack is periodic, with one perfect trigonal prismatic sheet of 12 formula units between the two faces of a film of the insulator. The film was melted and quenched alone by the learned potential PET-MAD, with every mass set to 25 u, and four hydrogens on each face, which extra anions balance (two H₂O in an oxide). Restraints kept it within 21 Å, the anions apart, and each hydrogen on an anion near its face. That potential, with D3's dispersion, laid the sheet on the film and set the stack's height. Then r²SCAN+rVV10 relaxed its atoms for up to about eight steps at Γ, and r²SCAN at one other k-point lined up the sheet and the film's middle by the potentials at their atoms. The insulator's edges are medians over 6 cells of the glass alone, which PET-MAD quenched and r²SCAN relaxed. They are from PBE0 with 1/ε∞ of exact exchange, in one snapshot of PET-MAD's zero-point and 300 K vibrations. The sheet is cut from the 2H crystal, as r²SCAN+rVV10 relaxes that. Its edges are the free sheet's in HSE06, each moved as spin–orbit coupling moves r²SCAN's. The code is our DFT code, but for the crystal, the spin–orbit shifts and the glass's ε∞, which are VASP's.", "check_against_measurements": {"summary": "This method failed its check, against 20 barriers for holes by photoemission on MoS₂ and WS₂ of one or more layers. A change of insulator was 1.31 eV off (root mean square), where 0.5 was allowed and predicting no change gives 1.28. The values were 1.0 eV off, and the worst, one each of TiO₂ and ZnO, 2.5 eV. Three changes of channel on silica were 0.95 eV off, against 0.57. Six conduction edges by internal photoemission were from 0.4 eV too low to 1.4 eV too high. These figures are from before hydrogen was tethered to the anions in the melt. The channel's gap, which the barrier for electrons subtracts, is unchecked, as are the density, the permittivity and the bonds.", "properties": {}}, "caveats": ["The barriers rest on the dipoles of the film's faces, which the potential and the assumed amount of hydrogen set, and the standard errors leave that out. The potential feels no long-range field, and nothing keeps a film unpolarised. So a stack's barriers are for the film's middle, between faces whose own can differ by 2 eV. An insulator that is grown on a sheet may meet it quite differently, and its screening of the sheet's gap isn't included.", "A stack has a gap if r²SCAN gives it over 0.3 eV at its one k-point. The others are averaged in, and the mean is unsound if they are the majority.", "By our own rule, a cell is partly crystallised if its cations' strongest Bragg peak is over half a perfect crystal's. Glassy ones have 0.15 to 0.4 of it, and some lie between.", "The hybrid's gaps of these glasses can miss those of real films by about 2 eV either way. Silica's is 9.9 eV against a measured 8.9 (Afanas'ev and Stesmans, 2000).", "The quick quench leaves defects in some films, such as molecules of water, or silicon with under four anions."], "this_stack": {"electron_barrier_ev": 2.719, "hole_barrier_ev": -0.62, "r2scan_gap_at_one_k_point_ev": 0.368}, "mean_of_all_stacks": {"electron_barrier_ev": 2.375, "hole_barrier_ev": -0.275, "percent_with_a_gap": 100.0}, "partly_crystallised": false, "strongest_bragg_peak_of_the_cations": 0.484, "closest_pair_across_without_hydrogen": {"atoms": "S–Sc", "angstrom": 2.76}, "hydrogens_on_no_anion": 0, "oxygens_with_two_or_more_hydrogens": 0, "quench_ps": 15.3, "structure_from_learned_potential": {"lattice_angstrom": [[10.97, 0.0, 0.0], [-5.485, 9.5, 0.0], [0.0, 0.0, 24.131]], "sites_fractional": [["W", 0.1667, 0.6848, 0.0613], ["S", 0.8369, 0.3539, 0.9958], ["S", 0.8315, 0.353, 0.1252], ["W", 0.3321, 0.0158, 0.06], ["S", 0.0005, 0.6867, 0.9966], ["S", 0.0008, 0.6847, 0.1268], ["W", 0.1667, 0.1839, 0.062], ["S", 0.8379, 0.8557, 0.0001], ["S", 0.8337, 0.8525, 0.1273], ["W", 0.3342, 0.5197, 0.0615], ["S", 0.0007, 0.1855, 0.9976], ["S", 0.0015, 0.187, 0.1282], ["W", 0.5003, 0.8515, 0.0609], ["S", 0.1667, 0.5175, 0.9969], ["S", 0.1678, 0.5195, 0.1266], ["W", 0.5012, 0.353, 0.0603], ["S", 0.1657, 0.0178, 0.9965], ["S", 0.171, 0.0197, 0.127], ["W", 0.6667, 0.6854, 0.0624], ["S", 0.333, 0.3517, 0.9966], ["S", 0.3339, 0.3525, 0.1248], ["W", 0.8348, 0.0212, 0.063], ["S", 0.5015, 0.6853, 0.9969], ["S", 0.5001, 0.6862, 0.1264], ["W", 0.6699, 0.1851, 0.0587], ["S", 0.3334, 0.8498, 0.9956], ["S", 0.3341, 0.8521, 0.1257], ["W", 0.8339, 0.5201, 0.0611], ["S", 0.5006, 0.1852, 0.9949], ["S", 0.5029, 0.1823, 0.1215], ["W", 0.0033, 0.8529, 0.0628], ["S", 0.6673, 0.5197, 0.9966], ["S", 0.6659, 0.518, 0.1265], ["W", 0.0011, 0.3521, 0.0622], ["S", 0.6691, 0.017, 0.9958], ["S", 0.6649, 0.0198, 0.1255], ["N", 0.8514, 0.6092, 0.5555], ["O", 0.1811, 0.0701, 0.5861], ["O", 0.5705, 0.6452, 0.7999], ["Mg", 0.4835, 0.0527, 0.725], ["Sc", 0.4339, 0.5088, 0.6351], ["O", 0.0625, 0.3738, 0.3075], ["Sc", 0.6103, 0.3297, 0.6672], ["O", 0.3533, 0.7608, 0.8503], ["O", 0.4833, 0.1123, 0.4053], ["Sc", 0.6961, 0.6219, 0.7367], ["Sc", 0.2782, 0.2199, 0.5259], ["Mg", 0.9753, 0.6987, 0.8197], ["O", 0.2341, 0.506, 0.7667], ["N", 0.1938, 0.0094, 0.46], ["Mg", 0.6818, 0.0435, 0.2913], ["O", 0.0068, 0.88, 0.8462], ["O", 0.869, 0.0563, 0.3135], ["Sc", 0.8101, 0.1852, 0.7919], ["O", 0.2534, 0.2425, 0.8111], ["O", 0.6027, 0.6765, 0.6737], ["O", 0.6343, 0.6505, 0.3257], ["O", 0.6021, 0.8681, 0.2456], ["Mg", 0.9794, 0.1974, 0.248], ["O", 0.6272, 0.7327, 0.437], ["O", 0.149, 0.1754, 0.2635], ["Sc", 0.4677, 0.6944, 0.2943], ["Mg", 0.4677, 0.5415, 0.5133], ["Sc", 0.0082, 0.0262, 0.4481], ["Mg", 0.0622, 0.8279, 0.5311], ["O", 0.5258, 0.1113, 0.2849], ["O", 0.7092, 0.485, 0.3887], ["Sc", 0.1651, 0.5807, 0.3548], ["O", 0.1587, 0.8157, 0.6413], ["Sc", 0.6357, 0.2412, 0.2221], ["O", 0.0529, 0.4792, 0.5543], ["O", 0.741, 0.016, 0.6782], ["Sc", 0.9264, 0.5325, 0.6182], ["N", 0.9901, 0.5947, 0.3393], ["O", 0.8046, 0.2208, 0.2413], ["Sc", 0.4026, 0.757, 0.5594], ["O", 0.5392, 0.9393, 0.486], ["N", 0.7868, 0.2709, 0.3645], ["O", 0.2484, 0.8162, 0.5318], ["Sc", 0.3928, 0.9449, 0.3402], ["O", 0.4925, 0.9408, 0.6064], ["O", 0.3673, 0.35, 0.4543], ["O", 0.5696, 0.3971, 0.7406], ["Sc", 0.0328, 0.9921, 0.3122], ["Mg", 0.2507, 0.1547, 0.6622], ["O", 0.358, 0.0515, 0.7889], ["Mg", 0.3264, 0.9862, 0.6033], ["O", 0.819, 0.0422, 0.429], ["Sc", 0.367, 0.9846, 0.4767], ["Sc", 0.9732, 0.041, 0.5791], ["O", 0.694, 0.716, 0.897], ["N", 0.9928, 0.6659, 0.4583], ["Mg", 0.6176, 0.5439, 0.8572], ["Sc", 0.1331, 0.6118, 0.4895], ["Sc", 0.6817, 0.413, 0.5405], ["Mg", 0.7199, 0.3926, 0.7907], ["O", 0.4578, 0.2789, 0.221], ["Sc", 0.2311, 0.7073, 0.6838], ["O", 0.9056, 0.8882, 0.6362], ["O", 0.6774, 0.2197, 0.7363], ["O", 0.8433, 0.8264, 0.7494], ["Sc", 0.806, 0.8448, 0.8306], ["O", 0.059, 0.4369, 0.4313], ["Sc", 0.1602, 0.0344, 0.8004], ["Mg", 0.902, 0.0003, 0.7077], ["O", 0.0531, 0.4956, 0.6717], ["Sc", 0.2556, 0.3672, 0.312], ["N", 0.7799, 0.0148, 0.8368], ["Sc", 0.6059, 0.2859, 0.3517], ["Sc", 0.815, 0.6832, 0.4704], ["O", 0.9995, 0.2356, 0.6101], ["N", 0.1242, 0.1967, 0.3853], ["N", 0.92, 0.8111, 0.2667], ["Sc", 0.8407, 0.6646, 0.3258], ["O", 0.3333, 0.6168, 0.4906], ["N", 0.1085, 0.0512, 0.7224], ["Sc", 0.629, 0.115, 0.5598], ["N", 0.3896, 0.5087, 0.2556], ["Sc", 0.543, 0.4729, 0.2682], ["Sc", 0.5318, 0.5038, 0.3988], ["O", 0.2946, 0.7425, 0.2932], ["O", 0.7794, 0.5869, 0.8106], ["Sc", 0.8888, 0.4008, 0.2977], ["O", 0.5835, 0.7274, 0.5575], ["Sc", 0.9364, 0.2752, 0.5297], ["N", 0.4355, 0.3316, 0.3361], ["Sc", 0.9464, 0.2131, 0.3737], ["O", 0.4255, 0.1389, 0.6635], ["Sc", 0.0993, 0.8198, 0.3976], ["O", 0.2839, 0.3478, 0.6762], ["Sc", 0.8512, 0.2237, 0.6661], ["Mg", 0.4308, 0.2585, 0.7923], ["Sc", 0.0411, 0.4823, 0.758], ["N", 0.5565, 0.889, 0.3555], ["Mg", 0.6691, 0.1105, 0.4297], ["N", 0.8945, 0.8809, 0.514], ["Sc", 0.7584, 0.6882, 0.6106], ["N", 0.9198, 0.8434, 0.3844], ["N", 0.3425, 0.6419, 0.63], ["O", 0.7876, 0.0646, 0.5512], ["Mg", 0.3219, 0.1497, 0.2753], ["O", 0.6202, 0.5112, 0.4853], ["N", 0.9682, 0.2474, 0.7378], ["O", 0.7107, 0.4113, 0.2728], ["O", 0.7509, 0.2662, 0.4941], ["O", 0.0763, 0.1982, 0.5059], ["Mg", 0.2967, 0.8513, 0.7943], ["Sc", 0.1731, 0.2941, 0.7469], ["Sc", 0.5541, 0.8373, 0.6672], ["Mg", 0.2145, 0.3908, 0.4376], ["Sc", 0.7082, 0.8891, 0.5034], ["Sc", 0.0117, 0.8155, 0.6959], ["N", 0.1063, 0.7126, 0.758], ["N", 0.4258, 0.8351, 0.7311], ["O", 0.8872, 0.3896, 0.8144], ["O", 0.4495, 0.1344, 0.5368], ["O", 0.2769, 0.7877, 0.4071], ["O", 0.3251, 0.4007, 0.5646], ["Sc", 0.7371, 0.867, 0.3676], ["N", 0.8345, 0.6091, 0.6748], ["Mg", 0.1601, 0.4358, 0.6151], ["N", 0.7505, 0.3073, 0.6103], ["Mg", 0.8818, 0.4658, 0.4143], ["N", 0.3452, 0.5556, 0.3722], ["Sc", 0.2968, 0.1655, 0.3958], ["O", 0.5798, 0.4484, 0.6071], ["N", 0.2285, 0.9949, 0.3353], ["Sc", 0.4144, 0.6772, 0.788], ["Sc", 0.4435, 0.744, 0.4204], ["O", 0.5671, 0.3414, 0.854], ["H", 0.2382, 0.7356, 0.2614], ["H", 0.4103, 0.2946, 0.1901], ["H", 0.6363, 0.8568, 0.2104], ["H", 0.9227, 0.8125, 0.2247], ["H", 0.372, 0.7729, 0.8892], ["H", 0.7459, 0.7383, 0.9311], ["H", 0.5504, 0.2854, 0.8869], ["H", 0.7358, 0.0049, 0.8752]]}, "structure_after_r2scan": {"lattice_angstrom": [[10.97, 0.0, 0.0], [-5.485, 9.5, 0.0], [0.0, 0.0, 24.131]], "sites_fractional": [["W", 0.1834, 0.7, 0.0587], ["S", 0.8538, 0.3701, 0.9928], ["S", 0.85, 0.3677, 0.1231], ["W", 0.3491, 0.0315, 0.0579], ["S", 0.0166, 0.7017, 0.9939], ["S", 0.0176, 0.7, 0.1245], ["W", 0.1837, 0.1998, 0.059], ["S", 0.8523, 0.8695, 0.9961], ["S", 0.8502, 0.8679, 0.1251], ["W", 0.3509, 0.5354, 0.0588], ["S", 0.0171, 0.2004, 0.9943], ["S", 0.0175, 0.2015, 0.1248], ["W", 0.5173, 0.8664, 0.0585], ["S", 0.1841, 0.5341, 0.9935], ["S", 0.1845, 0.5347, 0.1243], ["W", 0.5163, 0.3668, 0.0587], ["S", 0.1825, 0.033, 0.9937], ["S", 0.1859, 0.0345, 0.1245], ["W", 0.6832, 0.7008, 0.0598], ["S", 0.3499, 0.3673, 0.9936], ["S", 0.3491, 0.3686, 0.1228], ["W", 0.8505, 0.0347, 0.0597], ["S", 0.5185, 0.7005, 0.9936], ["S", 0.5161, 0.7008, 0.1246], ["W", 0.6873, 0.2003, 0.0566], ["S", 0.35, 0.8656, 0.9932], ["S", 0.3505, 0.8664, 0.1237], ["W", 0.851, 0.5344, 0.059], ["S", 0.5168, 0.1999, 0.993], ["S", 0.521, 0.1975, 0.1203], ["W", 0.0181, 0.8679, 0.06], ["S", 0.6831, 0.5328, 0.9954], ["S", 0.6827, 0.5328, 0.1247], ["W", 0.018, 0.3681, 0.0589], ["S", 0.6851, 0.0318, 0.9929], ["S", 0.6824, 0.034, 0.1235], ["N", 0.8352, 0.5941, 0.5555], ["O", 0.1719, 0.0597, 0.5856], ["O", 0.5724, 0.6468, 0.8039], ["Mg", 0.4775, 0.0429, 0.7255], ["Sc", 0.4234, 0.4981, 0.6366], ["O", 0.0597, 0.377, 0.307], ["Sc", 0.6007, 0.3202, 0.6676], ["O", 0.3527, 0.7518, 0.8515], ["O", 0.4791, 0.1135, 0.4059], ["Sc", 0.6904, 0.613, 0.7362], ["Sc", 0.2651, 0.2153, 0.5264], ["Mg", 0.9687, 0.6926, 0.8191], ["O", 0.2302, 0.4979, 0.768], ["N", 0.1889, 0.0095, 0.4604], ["Mg", 0.6789, 0.0431, 0.2923], ["O", 0.9964, 0.8703, 0.8479], ["O", 0.8659, 0.0599, 0.3145], ["Sc", 0.8024, 0.1757, 0.7937], ["O", 0.2463, 0.2308, 0.8134], ["O", 0.5925, 0.6665, 0.6751], ["O", 0.6306, 0.6528, 0.3248], ["O", 0.6137, 0.8707, 0.244], ["Mg", 0.9761, 0.2022, 0.2534], ["O", 0.6211, 0.73, 0.4367], ["O", 0.1451, 0.1781, 0.2627], ["Sc", 0.4665, 0.6978, 0.2939], ["Mg", 0.457, 0.5331, 0.5146], ["Sc", 0.0005, 0.0248, 0.4488], ["Mg", 0.0678, 0.8423, 0.5288], ["O", 0.5253, 0.1125, 0.2859], ["O", 0.7082, 0.4911, 0.3889], ["Sc", 0.165, 0.5882, 0.3555], ["O", 0.1543, 0.8096, 0.6435], ["Sc", 0.632, 0.2429, 0.2259], ["O", 0.0431, 0.4726, 0.555], ["O", 0.7345, 0.0087, 0.6792], ["Sc", 0.9155, 0.5213, 0.618], ["N", 0.9879, 0.5998, 0.3382], ["O", 0.8033, 0.2248, 0.2395], ["Sc", 0.3941, 0.7485, 0.56], ["O", 0.5314, 0.9315, 0.4848], ["N", 0.7846, 0.2747, 0.3644], ["O", 0.2446, 0.8155, 0.532], ["Sc", 0.3882, 0.9467, 0.3411], ["O", 0.4851, 0.9312, 0.6067], ["O", 0.3594, 0.3497, 0.4548], ["O", 0.5614, 0.3889, 0.7415], ["Sc", 0.0295, 0.9946, 0.3118], ["Mg", 0.243, 0.1444, 0.6626], ["O", 0.3514, 0.0405, 0.79], ["Mg", 0.3202, 0.9771, 0.604], ["O", 0.8161, 0.0423, 0.4294], ["Sc", 0.365, 0.9847, 0.4777], ["Sc", 0.9618, 0.0325, 0.5809], ["O", 0.7099, 0.7012, 0.9009], ["N", 0.9915, 0.6689, 0.4589], ["Mg", 0.6148, 0.5347, 0.8557], ["Sc", 0.125, 0.6088, 0.4913], ["Sc", 0.6639, 0.3973, 0.5405], ["Mg", 0.7144, 0.3823, 0.7902], ["O", 0.4549, 0.2775, 0.2201], ["Sc", 0.2219, 0.6966, 0.6847], ["O", 0.8976, 0.8794, 0.6374], ["O", 0.6726, 0.2118, 0.7371], ["O", 0.8368, 0.8183, 0.7506], ["Sc", 0.7927, 0.8333, 0.8303], ["O", 0.0573, 0.4433, 0.429], ["Sc", 0.1527, 0.0235, 0.8015], ["Mg", 0.8961, 0.9937, 0.7093], ["O", 0.0414, 0.4842, 0.6737], ["Sc", 0.252, 0.3711, 0.3129], ["N", 0.7594, 0.9991, 0.8393], ["Sc", 0.6042, 0.2881, 0.3545], ["Sc", 0.8079, 0.6733, 0.4746], ["O", 0.9901, 0.2276, 0.6118], ["N", 0.1211, 0.2002, 0.3851], ["N", 0.9128, 0.8142, 0.2632], ["Sc", 0.8378, 0.6686, 0.3253], ["O", 0.3251, 0.6107, 0.4897], ["N", 0.1027, 0.0434, 0.7237], ["Sc", 0.6222, 0.1069, 0.5621], ["N", 0.3889, 0.511, 0.254], ["Sc", 0.5422, 0.4746, 0.2705], ["Sc", 0.528, 0.5078, 0.4001], ["O", 0.2961, 0.7484, 0.2919], ["O", 0.7746, 0.576, 0.8096], ["Sc", 0.8885, 0.4061, 0.2979], ["O", 0.575, 0.7194, 0.5585], ["Sc", 0.9255, 0.266, 0.5328], ["N", 0.4321, 0.3333, 0.3361], ["Sc", 0.9437, 0.2175, 0.3761], ["O", 0.4181, 0.1291, 0.6647], ["Sc", 0.0947, 0.822, 0.3981], ["O", 0.2755, 0.337, 0.6774], ["Sc", 0.8441, 0.2177, 0.6688], ["Mg", 0.4231, 0.2474, 0.7926], ["Sc", 0.0366, 0.4733, 0.7603], ["N", 0.5537, 0.8922, 0.3564], ["Mg", 0.6639, 0.1068, 0.4304], ["N", 0.8878, 0.8765, 0.5143], ["Sc", 0.7483, 0.6784, 0.6109], ["N", 0.9168, 0.8463, 0.3819], ["N", 0.3321, 0.6324, 0.63], ["O", 0.7785, 0.0543, 0.553], ["Mg", 0.3191, 0.1551, 0.277], ["O", 0.6098, 0.5034, 0.4858], ["N", 0.9608, 0.2358, 0.7405], ["O", 0.708, 0.4139, 0.2733], ["O", 0.7428, 0.2549, 0.4955], ["O", 0.0654, 0.1904, 0.5075], ["Mg", 0.2906, 0.8402, 0.7949], ["Sc", 0.166, 0.2817, 0.7484], ["Sc", 0.549, 0.8299, 0.6668], ["Mg", 0.2152, 0.401, 0.4371], ["Sc", 0.6998, 0.881, 0.5049], ["Sc", 0.0045, 0.808, 0.6957], ["N", 0.0998, 0.7025, 0.7595], ["N", 0.4198, 0.8257, 0.7311], ["O", 0.8801, 0.3781, 0.8162], ["O", 0.4481, 0.1321, 0.5377], ["O", 0.2726, 0.7885, 0.4058], ["O", 0.3132, 0.3942, 0.5657], ["Sc", 0.7333, 0.8692, 0.3698], ["N", 0.8251, 0.6008, 0.675], ["Mg", 0.1509, 0.427, 0.6161], ["N", 0.7423, 0.2979, 0.6113], ["Mg", 0.8824, 0.4727, 0.4129], ["N", 0.3428, 0.558, 0.3711], ["Sc", 0.2921, 0.1676, 0.3971], ["O", 0.5671, 0.4359, 0.608], ["N", 0.2248, 0.9974, 0.3349], ["Sc", 0.4112, 0.6692, 0.7867], ["Sc", 0.4402, 0.7483, 0.4217], ["O", 0.5608, 0.3321, 0.8541], ["H", 0.2329, 0.7406, 0.2626], ["H", 0.4027, 0.2976, 0.1928], ["H", 0.6893, 0.8577, 0.2301], ["H", 0.9413, 0.815, 0.223], ["H", 0.4256, 0.8093, 0.8774], ["H", 0.7944, 0.7189, 0.9196], ["H", 0.5434, 0.2736, 0.8862], ["H", 0.7388, 0.0055, 0.8804]]}, "definitions": "The barrier for holes is the channel's valence edge less the insulator's, and that for electrons is the insulator's conduction edge less the channel's. By our own rule, the glass's valence edge passes over one filled level for every 20 anions, which in oxides usually puts it 0.2 to 0.7 eV under the highest, and with nitrogen can put it further. Its conduction edge passes over up to as many empty levels that are spread over fewer than ten atoms.", "run_times": ["r²SCAN and HSE06 on the channel in our DFT code, 2 runs (3 to 12 atoms): 22 to 28 s each on 16 vCPUs (AMD EPYC, Intel Xeon).", "melt, quench and vibrations of the glass with PET-MAD, 6 runs (115 atoms): 1,819 to 2,523 s each on 4 vCPUs (AMD EPYC).", "r²SCAN relaxation of the glass in our DFT code, 6 runs (115 atoms): 99 to 1,086 s each on 16 vCPUs (AMD EPYC, Intel Xeon).", "levels of the glass in our DFT code, once with HSE06 and twice with dielectric-dependent PBE0, 6 runs (115 atoms): 257 to 547 s each on 16 vCPUs (AMD EPYC).", "melt and quench of the film with PET-MAD, 16 runs (142 atoms): 1,561 to 2,789 s each on 4 vCPUs (AMD EPYC).", "relaxation of the sheet on the film with PET-MAD and D3, 16 runs (178 atoms): 333 to 704 s each on 4 vCPUs (AMD EPYC).", "r²SCAN+rVV10 relaxation of the stack in our DFT code, 16 runs (178 atoms): 73 to 138 s each on 16 vCPUs (AMD EPYC, Intel Xeon)."]}